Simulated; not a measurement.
{"formula": "LaTe2", "space_group": "Immm", "property": "orbital make-up of the electronic states", "method": {"name": "r²SCAN+rVV10, with Löwdin's projections of the states", "program": "our DFT code", "known_error": "In our tests on 61 crystals, our DFT code and VASP agreed within 0.05 eV on a centre and 1 point on a share nine times in ten, but another choice of orbitals often changes a share by 10 to 60% of itself, and typically moves a centre by 0.1 eV, or by 0.3 for an early metal's d and 0.7 for a metal's p."}, "notes": ["Our DFT code projects the states on free atoms' orbitals, made orthogonal by Löwdin's method, and our own script averages over energy, so counts and shares are approximate.", "A shell's centre is the mean energy of the middle 80% of its filled states, over all its element's atoms, and its marks are the means around their 10% and 90% points. Its count includes its share of the bonds, so a formally empty shell has one too.", "Energies are from the valence-band top, and states are counted down to −12 eV, or −17 for La 5d, Te 5s and Te 5p. A shell may have gaps between its marks, so its centre is a mean and needn't be a level. Weight in a distant band can pull a mark far out, and the centre too.", "The shares of the highest filled and the lowest empty state are means over any states that are degenerate with them. Those within 0.3 eV can differ, since a flatter band nearby can outweigh that state.", "The rest of the states lies in shells that aren't named, such as most elements' outer s, or in no orbital, as between the atoms. Most metals' empty p shells aren't projected on, so their neighbours' counts and shares take in part of that weight.", "The d shell of La is wide enough to take in part of the neighbours' states, so its weight in the filled states can be too high.", "The f shell of La is empty in the free atom, so its count is mixed in from other states, and its weight in the filled states depends much on the projection.", "These states are calculated without spin–orbit coupling, which would split Te 5p, and could mix or swap the make-up of the band edges.", "The remaining notes are on the crystal's structure and ground state.", "The ground state's two gaps alone don't show whether spin–orbit coupling has inverted the bands."], "caution": "The crystal's structure or ground state is in some doubt; see the notes after the results.", "values": {"filled_shells": {"La 5d": {"electrons_per_atom": 1.9, "centre_eV": null, "lower_mark_eV": null, "upper_mark_eV": -0.8}, "La 4f": {"electrons_per_atom": 0.2, "centre_eV": -1.04, "lower_mark_eV": -3.5, "upper_mark_eV": -0.4}, "Te 5s": {"electrons_per_atom": 1.7, "centre_eV": -10.38, "lower_mark_eV": -12.3, "upper_mark_eV": -8.9}, "Te 5p": {"electrons_per_atom": 4.4, "centre_eV": -2.02, "lower_mark_eV": -4.0, "upper_mark_eV": -0.6}}, "shares_within_0.3_eV_of_the_valence_band_top_percent": {"Te 5p": 82, "La 4f": 9, "La 5d": 7, "the rest": 2}, "shares_within_0.3_eV_of_the_conduction_band_bottom_percent": {"Te 5p": 82, "La 5d": 10, "Te 5s": 4, "La 4f": 2, "the rest": 3}, "shares_of_the_highest_filled_state_percent": {"Te 5p": 83, "La 4f": 12, "La 5d": 4, "the rest": 2}, "shares_of_the_lowest_empty_state_percent": {"Te 5p": 79, "La 5d": 12, "Te 5s": 4, "La 4f": 1, "the rest": 3}}, "structure": {"cell": {"a": 4.55, "b": 6.313, "c": 14.764}, "sites": [["La", "4i", 0, 0, 0.3517], ["Te", "4g", 0, 0.2805, 0], ["Te", "4j", 0.5, 0, 0.2028]], "relaxed_in": "r²SCAN+rVV10", "starting_structure": "a calculated one from the Alexandria database"}, "ground_state": {"method": "r²SCAN+rVV10", "program": "our DFT code", "energy_above_hull_meV_per_atom": 80, "magnetic_order": "none"}, "notes_on_the_results": {"notes": ["Part of La 5d lies far down, among the s bands, which pull its lower mark down to −8.9 eV, and can pull its centre too, which comes out at −2.54 eV, so neither is given as a value.", "The remaining notes are on the crystal's structure and ground state.", "The crystal's relaxation began in space group C2/m with 6 atoms in the primitive cell, and ended within 0.03 Å of the higher symmetry of space group Immm.", "The crystal lies 80 meV per atom above another structure of this formula, one from the Materials Project in space group P4bm.", "In r²SCAN+rVV10, a gap as narrow as this crystal's is often half the real one, or less."]}, "run_times": {"this_property": ["Our DFT code, r²SCAN+rVV10 single point with density of states (6 atoms, 245 k-points, 1,690-point k-mesh for the density of states): 39 s on 16 vCPUs (Intel Xeon)."]}}